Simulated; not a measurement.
{"formula": "LaNi3GaB", "space_group": "P6/mmm", "property": "optical response and colour of a metal", "method": {"name": "r²SCAN", "program": "dft", "known_error": "In our tests on 21 metals, its reflectance near 633 nm missed the measured one by 4 percentage points in the median, but by 19 to 28 in copper, TiN and AuAl₂, and in an earlier test by 38 in VN."}, "notes": ["The spectrum is that of independent particles, without local fields or spin–orbit coupling. The free electrons' damping isn't calculated, but taken as 0.1 eV. The transitions between bands are smeared by 0.1 eV, and their lifetimes, which would smooth peaks and dips, are left out.", "A reflectance is a flat surface's at normal incidence, and the colour is that of its mirror reflection in daylight. They and ε are means over polarisations. The film is free-standing and has that mean ε, and the sunlight is AM1.5G. The sphere is far smaller than the wavelength, and a value for a range is a mean over photon energy. The dip is the lowest clear local minimum from 390 to 750 nm, and its place is only rough.", "r²SCAN misplaces the f levels of La, so the transitions from or to them are unreliable.", "The lowest plasmon is taken as the first energy at which ε₁ rises through zero with an ε₂ under 2, or under 5 if that zero is sharp. The strongest peak of energy loss can lie far higher. Over 8 eV ε₁ often grazes zero, so the plasmon can be many eV wide, and another zero could have counted. Its energy hasn't been tested against measurement."], "values": {"unscreened_plasma_energy_of_free_electrons_eV": 4.12, "least_unscreened_plasma_energy_over_polarisations_eV": 3.14, "polarisation_of_plasmon_and_onset": "across c", "lowest_plasmon_eV": 14.23, "interband_onset_eV": null, "reflectance_percent": {"450 nm": 48, "550 nm": 48, "633 nm": 45, "650 nm": 45}, "permittivity_at_633_nm": {"ε1": 4.0, "ε2": 15}, "dip_in_reflectance": {"wavelength_nm": 650, "reflectance_percent": 45}, "interband_ε2": {"0.5 eV": 42, "0.75 eV": 32, "1 eV": 23, "1.25 eV": 20, "1.5 eV": 18, "2 eV": 15, "3 eV": 11, "5 eV": 9.4}, "colour_CIELAB": {"L*": 75, "a*": -3, "b*": 0, "C*": 3}, "sunlight_absorbed_by_an_opaque_piece_percent": 45, "daylight_through_a_10_nm_film_percent": 27, "width_of_hyperbolic_range_eV": 0.0, "absorption_of_a_small_sphere_in_water_um2_per_um3": {"400 to 700 nm": 16, "700 to 1350 nm": 7.7}, "mean_interband_ε2_from_800_to_2500_nm": 25}, "structure": {"cell": {"a": 5.357, "c": 6.594}, "sites": [["La", "1a", 0, 0, 0], ["La", "1b", 0, 0, 0.5], ["Ni", "6i", 0.5, 0, 0.2989], ["Ga", "2c", "1/3", "2/3", 0], ["B", "2d", "1/3", "2/3", 0.5]], "relaxed_in": "r²SCAN", "starting_structure": "a calculated one, made by putting other elements into a structure from the Materials Project or the Crystallography Open Database and relaxing it with the learned potential PET-OMat"}, "ground_state": {"method": "r²SCAN", "program": "dft", "energy_above_hull_meV_per_atom": 11, "magnetic_order": "none"}, "notes_on_the_results": {"notes": ["The free electrons' plasma energy is 4.12 eV (4.5 across c and 3.1 along c). The plasmon is given for light polarised across c, where the crystal conducts best. That polarisation's ε₁ first rises through zero at 1.53 eV, but with an ε₂ of 13 that is too damped to count as a plasmon. The lowest zero that is sharp, or has little loss, is the plasmon at 14.23 eV.", "For light polarised across c, the ε₂ of the transitions between bands is already over 1 at 0.3 eV, the lowest energy that is looked at, so no onset is given. A clear window, in which it stays under 1 just above the plasmon, is looked for only where the plasmon lies under 5 eV.", "At 633 nm, depending on the polarisation, it reflects 43% across c and 50% along c, a contrast of 8 points by the unrounded values.", "The absorption of a small sphere of it in water has no strong, clear peak between 0.5 and 5 eV, but rises to 51 μm² per μm³ by 5 eV. The sphere's plasmon needs ε₁ near −3.5 and a small ε₂.", "From 2.47 eV to 3.39 eV, ε₁ is negative for one polarisation and positive for another, and that is the widest of several such stretches. But to count as hyperbolic it has to be larger in size than ε₂ in both, and no such range is 0.05 eV wide. Within that stretch it comes nearest at 3.00 eV, where ε is 2.0 + 11i across c and −2.3 + 12i along c."]}, "run_times": {"this_property": ["r²SCAN single point with independent-particle optics (12 atoms, 448 k-points, 191 bands, k·p interpolation between the k-points): 2.3 min on 4 vCPUs (AMD EPYC)."]}}